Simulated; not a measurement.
{"formula": "Mg2SnGeN4", "space_group": "Pmn2_1", "property": "point defect", "of": {"defect": "Nd on Mg's site"}, "method": {"name": "r²SCAN supercell at one k-point, searched from several starting structures in PBEsol, corrected for its size, and set against HSE06's band edges, with the 4f electrons of Nd held in the core, as many as Nd³⁺ has", "program": "VASP 6.6.1, with our DFT code for the band edges and the permittivity, and pydefect 0.10.1 for the correction", "known_error": "This sort of defect wasn't checked systematically, but donors' levels deeper than 0.1 eV were 0.4 eV from measured ones on average, and anion vacancies' 0.6 eV; any level at which the 4f shell of Nd gains or loses an electron is missing, and so is any charge that needs one; formation energies were 0.5 eV off for Schottky and Frenkel pairs, nearly all in halides, and a like calculation of neutral oxygen vacancies was 0.8 eV off."}, "notes": ["Charges from +1 to −1 were calculated, in a supercell of 64 atoms whose images lie 10.3 Å apart. There, at one mean-value k-point, away from Γ, VASP relaxed eleven defect structures with PBEsol, and then, with r²SCAN, the best at each charge that the defect held. A relaxation stops, often at its first step in the second functional, once it is predicted to gain under 4 meV more in the first or 8 meV in the second, and that gain is counted. One that runs out of steps may have up to 50 meV left. The size correction (after Kumagai and Oba) uses a static permittivity of 7.9 to 9.9 by axis.", "The remaining notes are on the crystal's structure and ground state.", "The gap in r²SCAN is typically 20 to 30% too narrow, by our tests."], "caution": "Some of these results are doubtful; see the notes after them.", "values": {"host_band_gap_eV": 2.73, "stable_charges": [1, 0], "transition_levels": [{"charges": "+1/0", "above_valence_band_eV": 2.7, "below_conduction_band_eV": 0.03, "kind": "shallow donor"}], "formation_energy_with_fermi_level_at_valence_band_top_eV": {"+1": -0.22, "0": 2.48}, "formation_energy_with_fermi_level_in_mid_gap_eV": 1.14, "growth_for_these_energies": {"chemical_potentials_from_elements_at_0_K_eV": {"Nd": -2.83, "Mg": -1.3}, "in_equilibrium_with": ["the phases into which the crystal would decompose, in its place", "elemental Sn", "solid MgSnN₂ from the Materials Project", "solid Mg₃N₂ from the Materials Project", "solid NdN from the Materials Project"]}}, "structure": {"cell": {"a": 6.532, "b": 5.856, "c": 5.329}, "sites": [["Mg", "4b", 0.249, 0.1658, 0], ["Sn", "2a", 0, 0.3462, 0.4962], ["Ge", "2a", 0, 0.6665, 0.9935], ["N", "2a", 0, 0.364, 0.1066], ["N", "2a", 0, 0.6693, 0.6445], ["N", "4b", 0.2337, 0.824, 0.1063]], "relaxed_in": "r²SCAN", "starting_structure": "a calculated one from the Alexandria database"}, "ground_state": {"method": "r²SCAN", "program": "our DFT code", "energy_above_hull_meV_per_atom": 19, "magnetic_order": "none"}, "notes_on_the_results": {"notes": ["Aligned by the mean electrostatic potential, HSE06's valence-band top lies 0.59 eV below r²SCAN's, and its conduction-band bottom 0.17 eV above r²SCAN's, whose gap is 1.97 eV with the supercell's settings. These values leave out spin–orbit coupling, which hardly changes the ground state's gap. Unless it is said below, a deep level stays put while those edges move, so its depth changes by that edge's shift.", "The level (+1/0) is shallow: no deeper state of its electron was found by a search that began in PBEsol, and a hydrogen-like model with a calculated band mass of 0.21 free-electron masses binds it by roughly 0.034 eV.", "At a charge of +1, it has 4 N at 2.26 to 2.33 Å, where Mg had 4 N at 2.05 to 2.10 Å.", "By these energies the crystal can't form from N₂ at 1000 K and 1 bar (−1.03 eV for N), so, of the growths that its competing phases allow, the one that needs the least of that gas is taken, whether or not it is the best. These energies put the crystal 19 meV per atom above its competing phases of other formulas, which is within the functional's error, so it is taken as level with them, which narrows the chemical potentials' range or fixes them.", "The 4f electrons of Nd are held in the core, so any band edge, level or trapping that they would bring is left out. At a charge of −1 the extra electrons spread widely from each of the search's usual starting structures that settled in PBEsol, whose conduction band lies too low. So four distorted starting structures were relaxed again at a k-point where that band lies 0.72 eV higher. The lowest structure that kept those electrons localised was relaxed in r²SCAN at the usual k-point, and kept them there too.", "With the Fermi level at the valence-band top, the formation energy is 6.60 eV at a charge of −1. By these runs that charge is never stable, and in a larger cell the defect may not keep it.", "With the Fermi level less than 0.22 eV above the valence-band top its energy is below zero, so it would form until it had pushed the Fermi level back.", "Only the nearest neighbours are listed, so longer bonds may be left out. HSE06 often makes so wide a gap too narrow, by a few tenths of an eV or, in the widest, by over 2 eV, so levels may lie further from one edge or both than is given, and one just inside the true gap may be missed. The edges' error also passes into the formation energies of charged states, and of those with a shallow or localised carrier."]}, "run_times": {"this_property": ["Our DFT code, r²SCAN single point (16 atoms, 48 k-points): 11 s on 4 vCPUs (AMD EPYC).", "Our DFT code, HSE06 single point with band energies (16 atoms, 54 k-points, bands at 2 k-points): 1.7 min on 16 vCPUs (AMD EPYC).", "Our DFT code, r²SCAN single point with band energies (16 atoms, 108 k-points, bands at 4 k-points): 14 s on 4 vCPUs (AMD EPYC).", "Our DFT code, r²SCAN DFPT Γ-point phonons, permittivity and Born charges with their ground state (16 atoms, 72 k-points, further k-points of its own for the field's response): 74 s on 16 vCPUs (AMD EPYC).", "pydefect, finite-size charge corrections, 11 runs: 2 to 3 s each on 4 vCPUs (Intel Xeon), summing to 25 s.", "Its runs, timed or not, include those on the perfect crystal, and any on an element, but not those behind its hull of competing phases."]}}